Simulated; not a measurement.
{"formula": "Ni4InSn6", "space_group": "I-42m", "property": "electric field gradients and quadrupole couplings", "method": {"name": "r²SCAN", "program": "our DFT code", "known_error": "In our tests on 74 crystals, 83 quadrupole couplings of various elements lay typically 10% from the measured ones, and within 25% four times in five, though small ones can be far off."}, "notes": ["The gradients are for atoms at rest. Vzz is the tensor's principal value of largest size. A coupling is the size of eQVzz/h, for the isotope's tabulated quadrupole moment Q (Stone, IAEA, INDC(NDS)-0833, 2021). A site's number counts its element's sites in the structure's order.", "Spin–orbit coupling is left out, which can move the gradients at and beside In and Sn. In our tests it moved some heavy elements' by next to nothing, and Bi's in Bi₂Se₃ by over half.", "The gradient at Ni is less sure than the known error says. In our repeats of gradients over 0.3 × 10²¹ V/m² that passed our other checks, our DFT code's and VASP's sizes differed by over a quarter at 17 of 48 sites of Ni and 12 of 44 of Ir, against 4% of all others.", "The remaining notes are on the crystal's structure and ground state.", "r²SCAN puts grey tin, the reference for Sn, about 0.1 eV per atom too far below white tin, the metal (against the real difference in Mehl et al., arXiv:2010.07168). So a metal's formation energy can be about 0.1 eV too high for each Sn atom, as our fit to measured intermetallics also finds, with a wide scatter. That changes its energy above the hull only where elemental Sn is a competing phase."], "caution": "Some of these results are doubtful; see the notes after them.", "structure": {"cell": {"a": 6.769, "c": 9.365}, "sites": [["Ni", "8i", 0.1728, 0.1728, 0.4268], ["In", "2a", 0, 0, 0], ["Sn", "4c", 0, 0.5, 0], ["Sn", "8i", 0.1657, 0.1657, 0.7143]], "relaxed_in": "r²SCAN", "starting_structure": "a calculated one from the Alexandria database"}, "values": {"sites": {"Ni": {"Vzz_1e21_V_per_m2": -1.53, "asymmetry": 0.26, "isotope": "61Ni", "quadrupole_coupling_size_MHz": 5.98, "highest_NQR_line_MHz": 3.02}, "In": {"Vzz_1e21_V_per_m2": -4.16, "asymmetry": 0.0, "Vzz_axis": "along c", "isotope": "115In", "quadrupole_coupling_size_MHz": 77.6, "highest_NQR_line_MHz": 12.9}, "Sn1": {"Vzz_1e21_V_per_m2": -17.1, "asymmetry": 0.98}, "Sn2": {"Vzz_1e21_V_per_m2": -20.0, "asymmetry": 0.07}}}, "ground_state": {"method": "r²SCAN", "program": "our DFT code", "energy_above_hull_meV_per_atom": 135, "magnetic_order": "none"}, "notes_on_the_results": {"notes": ["At In, a coarser mesh of k-points changes the gradient by 6%.", "By Löwdin's projections, In's p orbital along the axis of Vzz holds 0.59 electrons, and the two across it 0.61 each on average. These counts move charge from anions to cations, so they compare only between sites with like neighbours, and to about 0.03 electron. In our tests an imbalance of under 0.2 electron followed the gradient poorly.", "At Ni, Sn1 and Sn2, a coarser mesh of k-points may change the gradient by up to a quarter, or by 0.04 × 10²¹ V/m² where it is small.", "Where the asymmetry is near 1, Vzz's sign and axis say little."]}, "run_times": {"this_property": ["Our DFT code, r²SCAN single point with electric field gradients (11 atoms, 10×10×10 k-mesh): 35 s on 16 vCPUs (Intel Xeon).", "Our DFT code, r²SCAN single point with electric field gradients (11 atoms, 432 k-points): 54 s on 4 vCPUs (Intel Xeon).", "Our DFT code, r²SCAN single point (11 atoms, 432 k-points): 78 s on 4 vCPUs (Intel Xeon).", "Together these used 18 vCPU-minutes."]}}